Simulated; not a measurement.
{"formula": "Ni5Pt6As", "space_group": "Immm", "property": "magnetocrystalline anisotropy and orbital moments", "method": {"name": "r²SCAN with spin–orbit coupling, in the projected form, by second variation, summed by tetrahedra", "program": "dft", "known_error": "On 20 ferromagnetic metals in our tests, given their measured structures and orders, it had the measured easy direction for 16 and the anisotropy constant within a factor of two for 10, but another order can reverse its sign. r²SCAN has no unique form for spins that can tilt. On 60 random magnets with small cells, in the DFT code but with smearing, older PAW data and coarser k-meshes, the spin–orbit part in its multicollinear form, which we trust less, differed from the projected form's by a median of 21%, and had the other sign for 6. In the projected form, second variation came within 10% of self-consistent runs for 56 of the 58 of those that had both."}, "notes": ["The anisotropy field is 2K/M, the magnetic hardness is √(K/μ₀M²), and the bound on the energy product is for a coercivity as large as that field.", "With so heavy an element, second variation can be a third off a self-consistent result.", "The anisotropy is for 0 K, and includes the dipolar energy. We haven't tested the orbital moments against measurements.", "An element's sites are numbered as they come in the structure.", "The remaining notes are on the crystal's structure and ground state.", "r²SCAN can give a metal moments that are too large, or that the real one lacks, and can choose the wrong order."], "structure": {"cell": {"a": 3.897, "b": 7.153, "c": 11.628}, "sites": [["Ni", "2a", 0, 0, 0], ["Ni", "4i", 0, 0, 0.3247], ["Ni", "4j", 0.5, 0, 0.1653], ["Pt", "4h", 0, 0.2552, 0.5], ["Pt", "8l", 0, 0.2528, 0.1675], ["As", "2d", 0.5, 0, 0.5]], "relaxed_in": "r²SCAN", "starting_structure": "a calculated one from the Alexandria database"}, "values": {"anisotropy_constant_MJ_per_m3": 1.17, "anisotropy_energy_meV_per_magnetic_atom": 0.24, "easy_axis": "a", "direction_is_clear_of_the_k_point_error": true, "anisotropy_field_T": 6.9, "magnetic_hardness_parameter": 2.86, "bound_on_the_energy_product_kJ_per_m3": 36, "spin_magnetisation_T": 0.42, "orbital_moments_μB": {"spins along a": {"Ni1": 0.029, "Ni2": 0.013, "Ni3": 0.021, "Pt1": 0.057, "Pt2": 0.059}, "spins along c": {"Ni1": 0.032, "Ni2": 0.014, "Ni3": 0.019, "Pt1": 0.052, "Pt2": 0.072}}}, "ground_state": {"method": "r²SCAN", "program": "dft", "energy_above_hull_meV_per_atom": 77, "magnetic_order": "ferromagnetic"}, "notes_on_the_results": {"notes": ["Spin–orbit coupling is added to the collinear state by second variation. In r²SCAN the spin moments within atomic spheres are Ni1 1.07, Ni2 0.88, Ni3 0.97, Pt1 0.25, Pt2 0.25 μB.", "The easiest direction is a. Spins along c cost 0.237 meV per magnetic atom more, and along b, the hardest, 0.239. The barrier between the first two is K = 1.17 MJ/m³, to within about 0.09 from the k-points and how they are summed.", "In meV per magnetic atom, the energy along c less that along a is made of +0.259 from spin–orbit coupling in second variation with smearing, −0.022 from removing the smearing and +0.000 from the dipolar fields between the atoms (without a sample's shape). Half the change in each element's spin–orbit energy is Ni +0.057, Pt +0.259, As −0.010. That splits what two elements cause together equally between them, and would add up to the first part if second order were exact.", "Orbital moments are means over a site's atoms, projected on orthogonalised (Löwdin) atomic orbitals, in second variation, and positive where parallel to the atom's spin.", "The dipolar part is summed over the spin density of the run without spin–orbit coupling. It leaves out each atom's field on itself, taking an atom to be all the points that lie nearest to it.", "In its projected form, r²SCAN sees the spin density only along the direction that is being tested, so a tilt of the spins away from that direction has no exchange field.", "The finest k-mesh has 9,720 points. The directions' energies are summed on it by tetrahedra, which have no smearing but converge more slowly with the k-mesh. The density, the spin and orbital moments and the elements' shares have a Gaussian smearing of 0.1 eV. The PAW data and the cutoff, of 627 eV, are the defaults of the DFT code."]}, "run_times": {"this_property": ["r²SCAN single point (12 atoms, 360 k-points, spin-polarised): 60 s on 8 vCPUs (Intel Xeon).", "NumPy and SciPy, dipolar sum over the spin density: 4 s on 8 vCPUs (Intel Xeon).", "r²SCAN single point with force-theorem magnetic anisotropy, continued from the converged state, 2 runs (12 atoms, 360 k-points, spin-polarised): 7.4 min (2,880-point k-mesh for the non-self-consistent bands) and 18 min (9,720-point k-mesh for the non-self-consistent bands) on 8 vCPUs (Intel Xeon).", "Together these used 3.5 vCPU-hours."]}}